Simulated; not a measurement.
{"formula": "CaPtIrO6", "space_group": "P-31c", "property": "electronic permittivity and Born charges", "method": {"name": "HSE06 perturbation theory, with the ions held, on the structure from r²SCAN, in its magnetic order", "program": "dft", "known_error": "In our tests of HSE06 on 15 magnetic insulators, beside four in which it gave no value or didn't finish, the electronic permittivity was typically 6% from the measured one, and no crystal's mean error was much over 10%, except in two compounds of Eu, whose values were 20 and 51% too high, but no tested crystal had a moment on a 4d or 5d metal."}, "notes": ["The indices and the reflectance, at normal incidence, hold well below the gap and above the vibrations, and the polarisability is by Clausius and Mossotti's relation. A single permittivity is a mean over directions, and the single index and the reflectance follow from the mean electronic permittivity. The principal indices are listed lowest first, and the birefringence is their spread.", "Tensors have x along a and y in the plane of a and b, and a Born tensor is that of the atom at its site's listed position, with a row for each direction of the field.", "The structure's stability wasn't tested in HSE06.", "The values leave out spin–orbit coupling.", "The remaining notes are on the crystal's structure and ground state.", "The magnetic orders were compared without spin–orbit coupling, which is strong on Ir, and can change which is lowest.", "r²SCAN can choose the wrong magnetic order, or give one to a crystal that really has none."], "caution": "Some of these results are doubtful; see the notes after them.", "structure": {"cell": {"a": 5.213, "c": 9.876}, "sites": [["Ca", "2b", 0, 0, 0], ["Pt", "2c", "1/3", "2/3", 0.25], ["Ir", "2d", "2/3", "1/3", 0.25], ["O", "12i", 0.0083, 0.3682, 0.6434]], "relaxed_in": "r²SCAN", "starting_structure": "a calculated one from the Alexandria database"}, "values": {"electronic_permittivity": 7.76, "refractive_index": 2.78, "principal_refractive_indices": [2.063, 3.083, 3.083], "birefringence": 1.02, "reflectance_below_the_gap": 0.222, "electronic_polarisability_Å3_per_formula_unit": 19.2, "electronic_permittivity_tensor": [[9.5, 0, 0], [0, 9.5, 0], [0, 0, 4.26]], "born_charges_e": [{"site": "Ca", "mean": 2.85, "tensor": [[2.31, -0.81, 0], [0.81, 2.31, 0], [0, 0, 3.93]]}, {"site": "Pt", "mean": 3.68, "tensor": [[4.81, 0, 0], [0, 4.81, 0], [0, 0, 1.42]]}, {"site": "Ir", "mean": 6.5, "tensor": [[7.65, 0, 0], [0, 7.65, 0], [0, 0, 4.2]]}, {"site": "O", "mean": -2.17, "tensor": [[-3.49, -2.03, -1.15], [-0.01, -1.44, -0.87], [-0.05, -0.77, -1.59]]}]}, "ground_state": {"method": "r²SCAN", "program": "dft", "energy_above_hull_meV_per_atom": 11, "magnetic_order": "antiferromagnetic"}, "notes_on_the_results": {"notes": ["Where the gap without exact exchange is narrow or closed, as it is here, HSE06's electronic permittivity can be far off.", "The remaining notes are on the crystal's structure and ground state.", "Without a U, the gap in r²SCAN of a compound with moments on an open d shell can be several times too narrow."]}, "run_times": {"this_property": ["HSE06 single point (18 atoms, 48 k-points, spin-polarised): 48 s on 16 vCPUs (AMD EPYC).", "HSE06 DFPT permittivity and Born charges with their ground state (18 atoms, 48 k-points, further k-points of its own for the field's response, spin-polarised): 6.6 min on 32 vCPUs (AMD EPYC).", "Together these used 3.8 vCPU-hours."]}}